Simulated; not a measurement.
{"material": "amorphous Si₂₃Se₇₇", "nominal_atomic_percent": {"Se": 77.0, "Si": 23.0}, "how_its_cells_were_made": "A learned potential (a NEP) cooled 6 melts of about 100 atoms (starting temperature 1200 K) at 0.7 K/ps, under 0.3 GPa, and another, PET-MAD, annealed them. VASP, in r²SCAN+rVV10 without spin, then relaxed each glass's atoms and volume at 0 K. The melts were cooled under a load, which was chosen to bring six trial glasses near their measured densities. So fast a quench leaves more disorder than a real glass has, and the composition may really crystallise or unmix.", "cell": "Number 3 of 6. One cell's values scatter about the glass's.", "atoms_in_the_cell": {"Se": 77, "Si": 23}, "structure": {"method": "A learned potential's quench, last relaxed in r²SCAN+rVV10 by our DFT code.", "cubic_cell_side_angstrom": 14.563, "positions_angstrom": {"Se": [[9.13, 5.7, 13.75], [2.28, 8.41, 13.34], [4.2, 1.39, 8.68], [5.38, 8.59, 7.94], [7.52, 14.25, 7.26], [5.47, 3.11, 5.45], [1.8, 3.16, 6.39], [11.71, 5.12, 3.6], [6.61, 14.13, 10.61], [9.31, 2.47, 9.35], [9.89, 4.04, 2.47], [11.07, 14.51, 7.26], [0.41, 7.56, 2.56], [6.84, 7.65, 4.44], [0.72, 12.61, 6.11], [6.48, 5.24, 1.73], [12.83, 1.47, 11.45], [13.38, 9.53, 14.48], [4.57, 5.12, 8.14], [7.2, 5.02, 10.73], [13.31, 5.9, 13.74], [2.47, 11.33, 10.9], [11.87, 7.66, 14.05], [8.39, 8.58, 11.89], [0.37, 13.38, 3.93], [4.53, 1.66, 1.87], [4.44, 8.27, 10.14], [0.45, 14.04, 9.14], [9.52, 2.75, 5.56], [13.92, 0.2, 0.36], [7.83, 4.56, 3.55], [4.29, 8.25, 1.97], [3.64, 0.14, 5.18], [11.66, 2.85, 0.06], [7.96, 2.3, 0.44], [10.34, 13.99, 1.43], [13.76, 6.4, 5.9], [6.22, 9.98, 4.25], [9.64, 0.3, 12.38], [9.58, 12.58, 12.04], [11.26, 10.74, 6.71], [3.18, 5.25, 11.73], [10.51, 13.58, 9.43], [0.85, 3.29, 13.58], [14.07, 9.72, 9.13], [7.92, 8.82, 1.1], [7.2, 0.28, 3.68], [12.25, 10.8, 1.47], [12.41, 3.56, 7.32], [10.57, 5.98, 10.12], [11.98, 9.11, 8.25], [5.62, 6.71, 13.5], [13.21, 10.15, 3.56], [0.98, 4.19, 3.16], [1.36, 6.41, 8.54], [1.19, 5.68, 1.36], [12.47, 1.52, 3.58], [3.2, 10.18, 5.0], [13.55, 9.96, 11.42], [0.92, 10.3, 5.89], [11.26, 9.48, 4.75], [1.05, 3.08, 9.72], [3.19, 11.74, 3.31], [1.76, 10.55, 1.78], [6.96, 13.52, 0.21], [13.38, 12.26, 11.9], [4.44, 12.26, 8.03], [7.94, 10.97, 9.3], [12.6, 13.74, 3.91], [7.51, 10.72, 6.05], [1.57, 11.98, 14.51], [10.12, 6.45, 6.42], [2.9, 6.57, 5.15], [14.03, 6.09, 11.41], [1.71, 0.17, 12.3], [8.1, 5.68, 7.32], [5.02, 10.56, 13.54]], "Si": [[3.79, 1.98, 6.51], [0.75, 6.2, 4.41], [6.15, 10.75, 7.9], [5.22, 1.33, 4.04], [8.88, 4.71, 9.23], [6.61, 0.8, 1.53], [2.61, 5.25, 6.98], [2.78, 10.64, 13.07], [1.04, 4.43, 11.57], [12.03, 0.99, 1.4], [5.63, 14.17, 8.54], [13.49, 1.97, 13.56], [8.24, 13.26, 9.23], [11.04, 4.45, 5.7], [10.58, 2.16, 7.49], [6.42, 7.45, 2.23], [8.88, 6.35, 11.56], [0.41, 1.15, 10.69], [3.35, 6.3, 9.68], [7.75, 7.54, 13.82], [4.38, 8.49, 14.26], [8.83, 0.25, 14.49], [0.87, 12.94, 11.12]]}}, "density": {"method": "The volume that VASP's r²SCAN+rVV10 gave after the learned potential's quench.", "known_error": "It was about 4% under the measured density in 32 chalcogenide glasses and films.", "g_per_cm3": 3.62}, "thermal_conductivity": {"method": "Calculated by the harmonic theory of Allen and Feldman, in r²SCAN+rVV10 without spin, by our plane-wave PAW DFT code. That relaxed the cell's atoms again at its volume, to 0.003 eV/Å, and found its force constants by perturbation theory, at 300 eV and Γ. They were interpolated to 4×4×4 wavevectors. The long-ranged forces of the Born charges are left out in this cell, where the filled and empty levels at that k-point, which may be a defect's, lie within 0.5 eV, and the levels there are smeared by 0.05 eV. A mode's diffusivity sums its couplings to the others by the heat flux, and we gave that sum's delta function a Gaussian's standard deviation of 0.43 meV, which is four spacings of the lower half of the modes. The modes have Bose–Einstein statistics, and the structure is frozen at every temperature. Anharmonicity, the long free paths of sound waves, any electrons' heat and a film's interfaces are left out.", "known_error": "It usually reads low, and it failed its check on changes. For about 35 chalcogenide glasses and films at room temperature, it gave a median of about 0.75 of the measured value, and 0.6 to 1.15 for eight in ten. Most bulk selenides read about 0.7, as did Ge₂Sb₂Te₅, the best-measured film, while one laboratory's films and two Te-rich glasses mostly read high. It followed the changes among bulk Ge–Ga–Se glasses, but among like tellurides it did worse than assuming none. Other temperatures are unchecked, and many such glasses soften or crystallise below 600 K.", "at_300_k_w_per_m_k": 0.142, "along_x_y_and_z_at_300_k_w_per_m_k": [0.112, 0.136, 0.176], "by_temperature_w_per_m_k": {"100 K": 0.124, "150 K": 0.133, "200 K": 0.137, "250 K": 0.14, "300 K": 0.142, "400 K": 0.144, "500 K": 0.144, "600 K": 0.145}}, "run_times": ["r²SCAN+rVV10 relaxation, perturbation theory and Allen–Feldman sums in our DFT code (100 atoms): 908 s on 16 vCPUs (AMD EPYC)."]}